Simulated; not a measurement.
{"material": "amorphous LaAlO₃", "defect": "Si in place of Al", "method": "These results are calculated by density functional theory, in the hybrid HSE06 unless a key names another functional. The film is modelled by 6 periodic cells, with no surface, which were chosen from 8 for a low energy and a wide gap. First the learned potential PET-MAD-S 1.6 quenched them from the melt at about 60 K/ps, with springs to keep hot anions from pairing. r²SCAN then aged each by keeping whichever of over 100 local disturbances lowered it, and r²SCAN+rVV10 relaxed it to zero stress. Plain r²SCAN then relaxed its atoms once more. Each site is a random Al atom of a cell. The film only relaxes about the defect, and isn't melted or annealed with it, so an impurity that was there during growth may be bonded otherwise. Our plane-wave PAW DFT code relaxed each charge at fixed volume and spin, first in r²SCAN (500 eV) from distorted starts and from the neighbouring charges' structures, and then in HSE06 (450 eV) from the best of those, at the k-point (¼, ¼, ¼), with Γ too for the band edges. Spin–orbit coupling and zero-point motion are left out. Charged cells have Kumagai and Oba's correction, and vertical levels that of Gake et al., both in our own code, with the film's dielectric constants from perturbation theory in r²SCAN, at Γ in one to three of its cells.", "known_error": "In our tests, mostly on vacancies, H and main-group guests in oxides and nitrides, a site's thermodynamic level in HSE06 moved by 0.05 eV in VASP at the same structures (root mean square), by 0.2 in a cell four times as large, and by 0.2 with 60% more starts, which moved a mean of six sites by 0.1. Most hardly moved, and a few by 1 eV or more. Those starts moved HSE06's vertical levels by 0.4 eV, and formation energies in both HSE06 and r²SCAN by 0.2, apart from two sites in Si₃N₄. Where we compared them, HSE06's gaps of such cells lay from about 1.5 eV under measured ones (SiO₂ and AlN) to about 1 over (Nb₂O₅), so whether a level near an edge is in a real film's gap isn't settled.", "check_against_measurements": "In HSE06, eleven vertical levels in amorphous oxides were 0.9 eV from measured absorption, photoemission and detrapping energies (root mean square), which misses our bar of 0.6, though an absorption also has the attraction that these leave out. The error in a change was 1.2 eV, against 2.1 for predicting none. HSE06's thermodynamic levels in two silicate glasses failed against redox potentials in melts: under 80% of pairs were in order, and changes were worse than predicting none. A melt compensates each charge and these cells don't, and the errors follow the defect's charge, by about 1 eV for each unit.", "definitions": "A level is the Fermi level at which two relaxed charges are equal in energy, whatever barrier lies between them. A vertical level keeps the atoms of its first charge, and has no attraction between electron and hole. Each method's edges are its own highest filled and lowest empty levels of the same cell with nothing added. They can be tail states, and they and the film's own traps can lie on the miscoordinated atoms that a fast quench leaves. U is the level at which a charge gains an electron less that at which it loses one. It is given only at sites where every carrier is on or beside the defect, and the spin on the Si changes in both steps with no bond between anions made or broken, so its mean needn't be the difference of the mean levels. A carrier counts as spread if under about half of it lies in a sphere of 15 atoms' volume. So small a cell can't hold a shallow, hydrogen-like state. A state with no unpaired electron is spin-restricted. Each method has its own state of each charge, which is the lowest that it found, except that one with a spread carrier has to be 0.7 eV lower to count, and one with a carrier trapped elsewhere 0.5 eV. Charges that weren't tried can be lower, as the film itself can trap further carriers. A bond is any contact within 0.45 Å of the covalent radii's sum that no third atom bridges at over 80°. Formation energies have the Fermi level at the method's own valence edge, and exchange atoms with Si and fcc Al. They leave out what the glass itself gained, where undoing the defect shows a gain. If the Si held all the change, its formal valence would be the charge plus 3. An atom's spin or share is that in its Voronoi cell.", "charges_tried": ["+1", "0", "−1"], "site": "4 of 6", "place_angstrom": [4.35, 1.67, 6.8], "bonds_of_the_Al_that_was_there_in_r2scan": "O at 1.72, O at 1.75, O at 1.75, O at 1.77 Å", "the_host_cells_atoms_by_number_of_bonds_in_r2scan": {"Al": {"4": 18, "5": 3}, "La": {"5": 1, "6": 6, "7": 10, "8": 4}, "O": {"3": 24, "4": 37, "5": 2}}, "structure_before_relaxing_made_from_the_r2scan_host": {"lattice_angstrom": [[11.902, 0.351, 0.035], [0.346, 11.219, -0.423], [0.026, -0.409, 11.36]], "positions_angstrom": {"Al1": [9.3, 8.89, 8.03], "Al2": [11.75, 7.16, 7.25], "Al3": [11.86, 4.49, 6.2], "Al4": [8.43, 8.56, 0.82], "Al5": [2.98, 4.96, 9.39], "Al6": [7.0, 9.37, 9.69], "Al7": [3.85, 4.18, 2.3], "Al8": [6.9, 2.57, 5.66], "Al9": [3.5, 7.81, 3.26], "Al10": [11.81, 8.93, 9.89], "Al11": [4.44, 10.61, 8.64], "Al12": [4.52, 2.49, 10.44], "Al13": [7.47, 3.2, 0.11], "Al14": [6.92, 3.77, 2.6], "Al15": [9.24, 3.97, 4.76], "Al16": [11.14, 1.96, 3.05], "Al17": [2.06, 10.48, 10.51], "Al18": [3.44, 1.39, 0.8], "Al19": [4.9, 1.44, 3.65], "Al20": [9.99, 2.93, 9.36], "La21": [5.13, 9.78, 1.43], "La22": [1.77, 1.89, 4.65], "La23": [2.36, 7.33, 0.39], "La24": [8.06, 5.72, 7.54], "La25": [3.8, 4.68, 5.91], "La26": [9.76, 8.42, 4.97], "La27": [6.03, 10.13, 5.41], "La28": [9.62, 0.05, 11.1], "La29": [11.67, 9.86, 2.2], "La30": [1.97, 9.15, 6.77], "La31": [8.18, 0.57, 3.15], "La32": [9.5, 5.98, 2.02], "La33": [11.05, 5.88, 10.09], "La34": [6.25, 5.96, 11.46], "La35": [5.01, 7.25, 8.21], "La36": [10.38, 0.74, 6.16], "La37": [7.34, 1.38, 8.5], "La38": [1.22, 1.65, 8.37], "La39": [0.93, 6.02, 3.69], "La40": [6.2, 6.78, 4.0], "La41": [1.05, 3.59, 0.58], "O42": [6.67, 6.02, 9.24], "O43": [5.27, 9.36, 9.53], "O44": [6.36, 11.12, 3.05], "O45": [8.87, 2.27, 10.58], "O46": [7.46, 8.31, 5.11], "O47": [4.96, 0.54, 7.99], "O48": [7.23, 2.28, 1.58], "O49": [0.37, 2.91, 2.79], "O50": [3.19, 5.73, 7.82], "O51": [6.2, 2.88, 10.28], "O52": [7.64, 4.69, 0.99], "O53": [12.26, 10.57, 10.26], "O54": [4.11, 6.01, 10.33], "O55": [9.74, 10.0, 6.77], "O56": [2.66, 10.66, 8.82], "O57": [8.08, 4.72, 3.63], "O58": [3.86, 3.14, 0.79], "O59": [9.28, 10.05, 1.13], "O60": [11.23, 5.34, 0.81], "O61": [9.39, 4.5, 8.97], "O62": [1.52, 5.15, 10.35], "O63": [2.8, 2.41, 6.84], "O64": [12.05, 8.43, -0.02], "O65": [2.43, 5.17, 1.93], "O66": [9.97, 7.36, 7.38], "O67": [11.64, 3.03, 9.91], "O68": [3.3, 3.22, 9.47], "O69": [9.7, 1.56, 8.29], "O70": [3.51, 6.43, 4.32], "O71": [8.2, 3.64, 6.13], "O72": [6.38, 2.58, 3.97], "O73": [10.9, 7.7, 3.02], "O74": [7.8, 10.93, 9.62], "O75": [3.91, 0.74, 2.31], "O76": [11.94, 5.48, 7.62], "O77": [9.17, 7.18, 0.04], "O78": [2.93, 9.75, 0.13], "O79": [1.45, 4.36, 5.23], "O80": [5.48, 4.82, 2.44], "O81": [4.25, 0.88, 5.23], "O82": [11.83, 2.78, 6.47], "O83": [4.68, 8.94, 3.89], "O84": [0.63, 7.84, 8.44], "O85": [10.08, 10.42, 3.91], "O86": [5.85, 6.05, 6.28], "O87": [10.1, 9.11, 9.56], "O88": [4.31, 0.71, 10.6], "O89": [1.86, 8.15, 2.77], "O90": [4.45, 7.54, 1.73], "O91": [7.6, 8.51, 8.27], "O92": [3.75, 3.02, 3.64], "O93": [6.97, 8.97, -0.08], "O94": [0.71, -0.14, 6.87], "O95": [4.27, 9.36, 7.08], "O96": [5.56, 2.94, 6.74], "O97": [7.63, 7.64, 2.16], "O98": [1.78, 1.26, 0.33], "O99": [10.35, 1.06, 1.81], "O100": [12.06, 0.73, 3.94], "O101": [12.3, 7.82, 5.73], "O102": [7.41, 0.93, 6.06], "O103": [10.54, 5.09, 5.1], "O104": [9.74, 2.4, 4.11], "Si105": [4.35, 1.67, 6.8]}}, "gap_in_hse06_ev": 5.37, "gap_in_r2scan_ev": 4.31, "levels": [{"charges": "+1/0", "above_valence_edge_in_hse06_ev": 4.84, "below_conduction_edge_in_hse06_ev": 0.53, "above_valence_edge_in_r2scan_ev": 4.48, "notes_on_hse06": ["Here a carrier lies mainly on the film's atoms beyond the defect's first neighbours at charge 0, in a trap that the film has anyway or that the defect made."]}, {"charges": "0/−1", "above_valence_edge_in_hse06_ev": 4.56, "below_conduction_edge_in_hse06_ev": 0.81, "above_valence_edge_in_r2scan_ev": 3.35, "notes_on_hse06": ["Here a carrier lies mainly on the film's atoms beyond the defect's first neighbours at charge 0, in a trap that the film has anyway or that the defect made."]}, {"charges": "+1/−1", "above_valence_edge_in_hse06_ev": 4.7, "below_conduction_edge_in_hse06_ev": 0.67, "above_valence_edge_in_r2scan_ev": 3.92}], "vertical_levels": [{"from_charge": "−1", "to_charge": "0", "above_valence_edge_in_hse06_ev": 1.56, "below_conduction_edge_in_hse06_ev": 3.81}], "states_in_hse06": [{"charge": "+1", "unpaired_electrons": 0, "lowest_of_the_charges_tried_at_fermi_levels": "below 4.70 eV", "formation_energy_in_r2scan_ev": -1.89, "correction_included_in_hse06_ev": 0.14, "bonds_of_the_added_Si": "O at 1.60, O at 1.63, O at 1.63, O at 1.64 Å", "unpaired_electrons_tried_in_either_method": [0], "starts": {"HSE06": 2, "r²SCAN": 7}, "largest_force_ev_per_angstrom": 0.018, "relaxed_positions_of_atoms_that_moved_over_0.15_angstrom": {"O47": [4.82, 0.65, 7.86], "O96": [5.46, 2.88, 6.63]}}, {"charge": "0", "unpaired_electrons": 1, "carriers": "some trapped elsewhere in the film", "formation_energy_in_r2scan_ev": 2.59, "bonds_of_the_added_Si": "O at 1.59, O at 1.63, O at 1.63, O at 1.65 Å", "atoms_with_most_spin": [{"atom": "La40", "spin": 0.22, "from_the_added_atom_angstrom": 6.0, "bonds": "O at 2.27, O at 2.41, O at 2.44, O at 2.69, O at 2.87, O at 2.90, O at 2.94 Å"}, {"atom": "La26", "spin": 0.19, "from_the_added_atom_angstrom": 6.9, "bonds": "O at 2.29, O at 2.33, O at 2.40, O at 2.46, O at 2.60, O at 2.82 Å"}, {"atom": "La24", "spin": 0.12, "from_the_added_atom_angstrom": 5.5, "bonds": "O at 2.24, O at 2.31, O at 2.50, O at 2.54, O at 2.61, O at 2.88 Å"}], "other_minima": [{"uncorrected_energy_over_this_in_hse06_ev": 0.54, "unpaired_electrons": 1, "carriers": "on or beside the defect"}], "unpaired_electrons_tried_in_either_method": [1], "starts": {"HSE06": 2, "r²SCAN": 14}, "largest_force_ev_per_angstrom": 0.014, "relaxed_positions_of_atoms_that_moved_over_0.15_angstrom": {"La37": [7.46, 1.28, 8.43], "La40": [6.39, 6.75, 4.07], "O46": [7.41, 8.58, 4.94], "O47": [4.8, 0.67, 7.84], "O51": [6.26, 2.8, 10.15], "O57": [8.16, 4.56, 3.49], "O69": [9.69, 1.7, 8.14], "O82": [11.98, 2.75, 6.49], "O96": [5.47, 2.9, 6.62]}}, {"charge": "−1", "unpaired_electrons": 0, "carriers": "on or beside the defect", "lowest_of_the_charges_tried_at_fermi_levels": "above 4.70 eV", "formation_energy_in_r2scan_ev": 5.94, "correction_included_in_hse06_ev": 0.08, "bonds_of_the_added_Si": "O at 1.66, O at 1.71, O at 1.72 Å", "other_minima": [{"uncorrected_energy_over_this_in_hse06_ev": 0.17, "unpaired_electrons": 0}, {"uncorrected_energy_over_this_in_hse06_ev": 0.6, "unpaired_electrons": 2, "carriers": "some trapped elsewhere in the film"}, {"uncorrected_energy_over_this_in_hse06_ev": 0.78, "unpaired_electrons": 0, "carriers": "some trapped elsewhere in the film"}], "unpaired_electrons_tried_in_either_method": [0, 2], "starts": {"HSE06": 4, "r²SCAN": 21}, "largest_force_ev_per_angstrom": 0.025, "relaxed_positions_of_atoms_that_moved_over_0.15_angstrom": {"Al11": [4.56, 10.64, 8.38], "Al12": [4.59, 2.63, 10.3], "Al18": [3.59, 1.47, 0.61], "La22": [1.7, 2.02, 4.55], "La38": [1.4, 1.59, 8.33], "O47": [5.83, -0.22, 8.02], "O58": [3.9, 3.24, 0.66], "O63": [2.83, 2.6, 6.61], "O67": [11.74, 2.91, 9.85], "O68": [3.39, 3.37, 9.31], "O71": [8.03, 3.64, 6.15], "O74": [7.89, 10.92, 9.81], "O75": [4.07, 0.81, 2.11], "O88": [4.4, 0.87, 10.37], "O96": [5.45, 2.57, 6.8], "O98": [1.91, 1.29, 0.22], "O102": [7.55, 0.89, 5.86], "O103": [10.42, 5.06, 5.25], "Si105": [4.08, 1.53, 6.8]}}]}